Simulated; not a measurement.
{"formula": "PuPt2In7", "space_group": "I4/mmm", "property": "altermagnetism and spin splitting", "method": {"name": "r²SCAN", "program": "dft", "known_error": "Its classing of a given order agreed with a second analysis for all 137 antiferromagnets in our tests, so it is as sure as the calculated order and structure."}, "notes": ["These values belong to the calculated collinear order, which may well not be the real one, and another order would have others.", "In the calculated order, spins are opposed in all of the Pu–Pu pairs at 4.52 Å and in none at 6.39 Å. The real crystal's pattern can be another.", "The values leave out spin–orbit coupling.", "The remaining notes are on the crystal's structure and ground state.", "A partly filled 5f shell has several states in r²SCAN, and a calculation can end in one that is up to 0.1 eV per atom above the lowest, with another gap and another ranking of the magnetic orders. In our tests, r²SCAN's volumes for metals with moments on plutonium ran from 6% too small to 10% too large.", "The moments on plutonium are the spins alone, without the orbital moment, which opposes the spin and is usually as large or larger. The real moments on plutonium, and their order, may be quite different, and in many such metals they vanish. With five 5f electrons plutonium's real moment is about 1 μB at most, and with six it is zero, so a larger spin here doesn't mean a larger real moment.", "DFT can miss strong correlation in the 5f bands of plutonium, so the real states at the Fermi level may be quite different.", "r²SCAN can give a metal moments that are too large, or that the real one lacks, and can choose the wrong order."], "values": {"is_altermagnet": false, "largest_spin_moment_within_a_sphere_μB": 5.27}, "structure": {"cell": {"a": 4.521, "c": 23.063}, "sites": [["Pu", "2a", 0, 0, 0], ["Pt", "4e", 0, 0, 0.3183], ["In", "2b", 0, 0, 0.5], ["In", "4d", 0, 0.5, 0.25], ["In", "8g", 0, 0.5, 0.1094]], "relaxed_in": "r²SCAN", "starting_structure": "a calculated one from the Materials Project"}, "ground_state": {"method": "r²SCAN", "program": "dft", "energy_above_hull_meV_per_atom": 87, "magnetic_order": "antiferromagnetic"}, "notes_on_the_results": {"notes": ["It isn't an altermagnet, since a translation takes one spin's atoms to the other's, which makes the two spins' bands the same at every k-point. None of the orders that were searched is one.", "The remaining notes are on the crystal's structure and ground state.", "Another structure of this formula, in space group I4/mmm too but with its atoms arranged differently, lies 73 meV per atom below the crystal."]}}